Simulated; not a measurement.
{"formula": "NaHoPd6O8", "space_group": "Pm-3", "property": "relaxed structure and formation energy", "method": {"name": "r²SCAN", "program": "our DFT code", "known_error": "On compounds of trivalent lanthanides with 4f in the core in our tests, it missed measured volumes by 1.5% and five formation enthalpies by 0.1 eV per atom on average. Its competing phases and elements may have used any of our builds. Put on one zero, their energies agreed within 0.13 meV per atom in nine of ten, but about one magnetic run in fifty ended in another state."}, "notes": ["A learned potential took the relaxation's first steps, and DFT finished it. No distortion of lower symmetry was looked for, except any that an order of spins or orbitals brings, so the crystal may be unstable against one.", "The hull is built from a list of measured and predicted phases of these elements, in the same method. Most of those were relaxed by a learned potential and then loosely by DFT, which in a few left the potential's cell as it was.", "Our list of phases has no other structure of this formula, so none was compared.", "The relaxed crystal is itself among the listed phases, one from the Materials Project.", "Ho is calculated as trivalent, with its 4f electrons held in the core, so their moment and levels are left out. Its PAW file is pslibrary's, regenerated with an added f projector that was set by agreement with VASP.", "Holding 4f in the core leaves false steps in formation energy from one lanthanide to the next. In our tests against measurement, and relative to La₂O₃, the sesquioxides in plain r²SCAN are bound too weakly by 0.4 eV for each Pr, 0.25 for Nd and 0.1 for Sm, and too strongly by up to 0.1 for Tb to Er and 0.2 for Tm. Gd's and Lu's, with 4f in the valence, are 0.15 and 0.2 too weak on that scale. The steps are smaller in alloys. The energy above the hull mostly cancels these steps. A frozen 4f shell overstates the lanthanides' contraction."], "caution": "Some of these results are doubtful; see the notes after them.", "structure": {"cell": {"a": 5.748}, "sites": [["Na", "1a", 0, 0, 0], ["Ho", "1b", 0.5, 0.5, 0.5], ["Pd", "6f", 0.2495, 0, 0.5], ["O", "8i", 0.2597, 0.2597, 0.2597]], "relaxed_in": "r²SCAN", "before_relaxation": {"source": "a calculated one from the Materials Project", "space_group": "Pm-3", "cell": {"a": 5.751}, "sites": [["Na", "1a", 0, 0, 0], ["Ho", "1b", 0.5, 0.5, 0.5], ["Pd", "6f", 0.2495, 0, 0.5], ["O", "8i", 0.2595, 0.2595, 0.2595]]}}, "values": {"formation_energy_eV_per_atom": -1.282, "energy_above_hull_meV_per_atom": 0, "band_gap_eV": 0.0, "states_at_fermi_level_per_eV_per_atom": 0.14, "unenhanced_sommerfeld_coefficient_mJ_per_K2_per_mol_of_atoms": 0.34, "density_g_per_cm3": 8.35, "volume_Å3_per_atom": 11.87, "magnetic_order_without_4f_moments": "none", "dimensions_of_bonding": 3, "is_polar": false, "nearest_neighbours_Å": {"Pd–O": 2.03, "Ho–O": 2.39, "Na–O": 2.59}, "neighbours": {"Na": "8 O at 2.59 Å [NaO₈ cube]", "Ho": "8 O at 2.39 Å [HoO₈ cube]", "Pd": "4 O at 2.03 Å and 2 Pd at 2.87 and 2.88 Å [PdO₄ square, angles 85 to 94°]", "O": "3 Pd at 2.03 Å, 1 Ho at 2.39 Å and 1 Na at 2.59 Å"}, "shortest_distances_of_other_pairs_Å": {"Na–Pd": 3.21, "Ho–Pd": 3.21}, "lowest_mixture_of_other_formulas": [{"formula": "NaPd3O4", "space_group": "Pm-3n", "share_of_atoms": 0.5, "formation_energy_eV_per_atom": -0.891, "structure_is_from": "the Materials Project"}, {"formula": "HoPd2O4", "space_group": "I4_1/a", "share_of_atoms": 0.438, "formation_energy_eV_per_atom": -1.834, "structure_is_by_analogy": true}, {"formula": "Pd", "share_of_atoms": 0.062}], "energy_above_that_mixture_meV_per_atom": -34}, "notes_on_the_results": {"notes": ["The states at the Fermi level are averaged over about 0.1 eV. Its bands overlap so little that this average may be what gives it most of them, so they and the Sommerfeld coefficient are only rough.", "Through its 8 O, Na shares edges with 12 Pd, and corners with 8 Ho. Through its 8 O, Ho shares edges with 12 Pd, and corners with 8 Na. Through its 4 O, Pd shares edges with 2 Na and 2 Ho, and corners with 8 Pd (Pd–O–Pd 120°).", "The formation energy is relative to bcc Na, hcp Ho (taken without spin, though weak 5d moments would lower that metal by about 20 meV per atom in r²SCAN with 4f frozen), fcc Pd (ferromagnetic in r²SCAN, unlike the real metal; the moments lower that metal by about 10 meV per Pd atom) and O₂ molecules.", "No lower state came from starting with parallel or opposed spins.", "It has no gap, as the valence and conduction bands overlap, by at least 0.10 eV.", "Its bands, in r²SCAN, touch or overlap only slightly, and that functional can close a real gap."]}, "run_times": {"relaxation_and_ground_state": ["The learned potential PET-OMat, first guess at the structure, which DFT may not use (16 atoms): 7 s on 4 vCPUs (AMD EPYC).", "Our DFT code, r²SCAN single point, 8 runs (16 atoms): from 8 s (5×5×5 k-mesh, light settings) to 30 s (5×5×5 k-mesh, spin-polarised, light settings) on 4 vCPUs (Intel Xeon), summing to 2.2 min.", "Our DFT code, r²SCAN single point, 3 runs (32 atoms, spin-polarised, light settings): from 8 s (4×4×4 k-mesh) to 30 s (64 k-points) on 16 vCPUs, summing to 63 s.", "Our DFT code, r²SCAN relaxation (16 atoms, 250 k-points, 5 steps): 10 s on 16 vCPUs (Intel Xeon).", "Our DFT code, r²SCAN single point with band energies, 2 runs (16 atoms, 250 k-points): 9 s (bands at 69 k-points) and 17 s (bands at 249 k-points) on 16 vCPUs (Intel Xeon).", "Our DFT code, r²SCAN single point with band energies (16 atoms, 250 k-points, bands at 19 k-points): 21 s on 4 vCPUs (Intel Xeon).", "Together these used 37 vCPU-minutes."]}}